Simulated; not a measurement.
{"formula": "Ti3Mn2", "space_group": "P4/mmm", "property": "plasma frequency and Fermi velocity", "method": {"name": "r²SCAN", "program": "The DFT code and BoltzTraP2 26.3.1", "known_error": "In our tests on 28 metals, its plasma frequencies missed the measured ones by 13% in the median and were mostly too high, most of all in the magnets Fe and FeSn, at 1.7 and 2.6 times the measured."}, "notes": ["BoltzTraP2 interpolated the bands from 144 irreducible k-points. The sums over the Fermi surface are at 300 K, without spin–orbit coupling. The plasma frequency is Drude's, unscreened. All electrons are taken to have one mean free path λ, which isn't calculated. Correlations that make electrons heavier are left out.", "These are the figures of the magnetic order that is given, and can change much with that order.", "The remaining notes are on the crystal's structure and ground state.", "r²SCAN can give a metal moments that are too large, or that the real one lacks, and can choose the wrong order."], "values": {"plasma_frequency_eV": 4.19, "rms_fermi_velocity_1e5_m_per_s": 3.14, "resistivity_times_mean_free_path_1e-16_ohm_m2": 9.2, "lowest_plasma_frequency_eV": 2.32, "highest_plasma_frequency_eV": 4.86, "resistivity_times_mean_free_path_along_best_axis_1e-16_ohm_m2": 6.8, "resistivity_times_mean_free_path_along_worst_axis_1e-16_ohm_m2": 31.4, "spin_polarisation_of_current_percent": -36}, "structure": {"cell": {"a": 3.023, "c": 15.771}, "sites": [["Ti", "1a", 0, 0, 0], ["Ti", "1d", 0.5, 0.5, 0.5], ["Ti", "2g", 0, 0, 0.1947], ["Ti", "2g", 0, 0, 0.3788], ["Mn", "2h", 0.5, 0.5, 0.0956], ["Mn", "2h", 0.5, 0.5, 0.2882]], "relaxed_in": "r²SCAN", "starting_structure": "a calculated one from the Alexandria database"}, "ground_state": {"method": "r²SCAN", "program": "dft", "energy_above_hull_meV_per_atom": 25, "magnetic_order": "ferrimagnetic"}, "notes_on_the_results": {"notes": ["The plasma frequency is 4.86 eV in the ab plane and 2.32 along c, with a root mean square of 4.19.", "The resistivity times λ is 6.80 × 10⁻¹⁶ Ω m² in the ab plane and 31.4 along c, with a harmonic mean of 9.20.", "The mean plasma frequency is 2.37 eV for the majority spin and 3.45 eV for the minority spin, which add in squares. In these sums the two spins have 0.23 and 0.76 states per eV and atom, with root-mean-square velocities of 3.71 and 2.94 × 10⁵ m/s. With one relaxation time, the current's spin polarisation is 36%, in favour of the minority spin."]}, "run_times": {"this_property": ["r²SCAN single point with band energies, 3 runs (10 atoms, 576 k-points, spin-polarised): from 15 s (bands at 63 k-points) to 31 s (bands at 320 k-points) on 16 vCPUs (AMD EPYC), summing to 67 s.", "BoltzTraP2, band interpolation and Boltzmann transport, 2 runs (10 atoms): 6 s (23 bands, 63 irreducible k-points) and 6 s (25 bands, 144 irreducible k-points) on 4 vCPUs (AMD EPYC).", "Together these used 19 vCPU-minutes."]}}